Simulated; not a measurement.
{"formula": "Rb2NaCuBr5", "space_group": "Cmc2_1", "property": "orbital make-up of the electronic states", "method": {"name": "r²SCAN+U+rVV10 (U = 3 eV on Cu), with Löwdin's projections of the states", "program": "our DFT code", "known_error": "In our tests on eleven compounds of Cr to Ni, VASP's U, which acts on other orbitals than our DFT code's, gave the d states 1 to 9 points more of the valence edge, in one made the lowest empty state another band's, and moved the d states' centre up by up to 0.4 eV and the anion's p down by up to 0.6 in the five where those were compared, while another choice of orbitals often changes a share by 10 to 60% of itself."}, "notes": ["Our DFT code projects the states on free atoms' orbitals, made orthogonal by Löwdin's method, and our own script averages over energy, so counts and shares are approximate.", "A shell's centre is the mean energy of the middle 80% of its filled states, over all its element's atoms, and its marks are the means around their 10% and 90% points. Its count includes its share of the bonds, so a formally empty shell has one too.", "Energies are from the valence-band top, and states are counted down to −12 eV, or −17 for Rb 4p and Br 4p. A shell may have gaps between its marks, so its centre is a mean and needn't be a level. Weight in a distant band can pull a mark far out, and the centre too.", "The U lowers the filled states of the shell that it acts on and raises the empty ones, so these figures depend on its size.", "The shares of the highest filled and the lowest empty state are means over any states that are degenerate with them. Those within 0.3 eV can differ, since a flatter band nearby can outweigh that state.", "The rest of the states lies in shells that aren't named, such as most elements' outer s, or in no orbital, as between the atoms. Most metals' empty p shells aren't projected on, so their neighbours' counts and shares take in part of that weight.", "These states are calculated without spin–orbit coupling, which would split Br 4p and Rb 4p.", "The remaining notes are on the crystal's structure and ground state.", "In our tests on five chlorides and bromides, the gap in r²SCAN with a U was up to 1.5 eV too narrow.", "r²SCAN+U+rVV10 can choose the wrong magnetic order, or give one to a crystal that really has none."], "caution": "The crystal's structure or ground state is in some doubt; see the notes after the results.", "values": {"filled_shells": {"Rb 4p": {"electrons_per_atom": 6.0, "centre_eV": -8.99, "lower_mark_eV": -9.2, "upper_mark_eV": -8.8}, "Cu 3d": {"electrons_per_atom": 9.5, "centre_eV": -3.57, "lower_mark_eV": -4.6, "upper_mark_eV": -1.6}, "Br 4p": {"electrons_per_atom": 5.6, "centre_eV": -1.19, "lower_mark_eV": -3.3, "upper_mark_eV": -0.3}}, "shares_within_0.3_eV_of_the_valence_band_top_percent": {"Br 4p": 97, "Cu 3d": 1, "the rest": 2}, "shares_within_0.3_eV_of_the_conduction_band_bottom_percent": {"Br 4p": 55, "Cu 3d": 43, "the rest": 2}, "shares_of_the_highest_filled_state_percent": {"Br 4p": 98, "Cu 3d": 1, "the rest": 1}, "shares_of_the_lowest_empty_state_percent": {"Br 4p": 56, "Cu 3d": 42, "the rest": 2}, "other_spins_edge_below_the_valence_band_top_eV": 0.02, "other_spins_edge_above_the_conduction_band_bottom_eV": 3.9, "top_and_bottom_have_opposite_spins": false}, "structure": {"cell": {"a": 4.392, "b": 19.436, "c": 13.663}, "sites": [["Rb", "4a", 0, 0.1285, 0], ["Rb", "4a", 0, 0.1308, 0.3623], ["Na", "4a", 0, 0.2105, 0.7031], ["Cu", "4a", 0, 0.4299, 0.0676], ["Br", "4a", 0, 0.0476, 0.6408], ["Br", "4a", 0, 0.3045, 0.3364], ["Br", "4a", 0, 0.3081, 0.0522], ["Br", "4a", 0, 0.357, 0.6826], ["Br", "4a", 0, 0.5024, 0.9303]], "relaxed_in": "r²SCAN+U+rVV10 (U = 3 eV on Cu)", "starting_structure": "a calculated one from the Alexandria database"}, "ground_state": {"method": "r²SCAN+U+rVV10", "program": "our DFT code", "energy_above_hull_meV_per_atom": 58, "magnetic_order": "ferromagnetic", "kind_of_order_is_decided_in_this_method": false}, "notes_on_the_results": {"notes": ["The highest energy at which Rb 4p holds most of the states is −8.74 eV, and the next band begins 3.55 eV above that.", "The remaining notes are on the crystal's structure and ground state.", "The magnetic order is undecided, since the lowest states are too close to rank with confidence.", "The electrons with a U may settle in several states, and this is the lowest that a search found in this cell."]}, "run_times": {"this_property": ["Our DFT code, r²SCAN+U+rVV10 single point with density of states (18 atoms, 147 k-points, 676-point k-mesh for the density of states, spin-polarised): 7.8 min on 16 vCPUs (Intel Xeon)."]}}